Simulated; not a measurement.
{"material": "amorphous Sn₀.₆Zr₀.₄O₂ on GaP", "family": "amorphous insulators on silicon, germanium and other cubic channels", "design": {"channel": "GaP", "host": "Sn", "guest": "Zr", "share": 0.4, "nitrogen": 0}, "what": "one periodic stack of amorphous Sn₀.₆Zr₀.₄O₂ and GaP(001), with two interfaces", "formula": "Ga48Sn24Zr16O92P40", "method": "A stack is periodic, with two abrupt interfaces on GaP(001), and has no native oxide, interlayer, hydrogen or fixed charge. Both of the channel's faces end in Ga. The insulator has just enough extra anions to take the electrons of the faces' cut bonds. The insulator was melted and quenched between the faces by the learned potential PET-MAD, with every mass set to 25 u, under restraints that keep the channel whole, its back bonds free of anions, the anions apart and the film unpolarised. Then r²SCAN relaxed it for up to about eight steps at one k-point, with the channel's inner planes held, and lined up the two sides by the potentials at their atoms. The insulator's edges are medians over 6 cells of the glass alone, which PET-MAD quenched and r²SCAN relaxed. They are from PBE0 with 1/ε∞ of exact exchange, in one snapshot of PET-MAD's zero-point and 300 K vibrations. The channel's edges are HSE06's at r²SCAN's lattice, with the valence edge raised as spin–orbit coupling raises r²SCAN's. The code is our DFT code, but for the channel's lattice and spin–orbit shift and the glass's ε∞, which are VASP's.", "check_against_measurements": {"summary": "This method failed its check, against internal photoemission from one group on 12 channels and photoemission from seven groups on silicon. Between channels, a change in the insulator's conduction edge over the channel's valence edge was 0.68 eV off (root mean square), where 0.5 was allowed and predicting no change gives 0.70. A change of insulator was 0.69 eV off for electrons, against 0.64, and 0.87 for holes, against 0.92. Without silica, both were about twice as far off as predicting no change. Against internal photoemission, the conduction edges of insulators other than silica lay 0.5 eV too low on silicon, on average, and 0.5 eV too high on germanium. Barriers for holes were 0.7 eV too high on average, and Al₂O₃'s and HfO₂'s on silicon 0.9 to 2.3 eV too high. Nine of the alloy channels weren't compared, SiGe among them. The channel's gap, which the barrier for electrons subtracts, is unchecked, as are the density, the permittivity and the bonds.", "properties": {}}, "caveats": ["The potential feels no long-range field, and it sets where the ions near the interface end up, and so the interface's dipole. Melting eight pairs again in r²SCAN moved their mean barriers by up to 0.7 eV, and the standard errors leave that out.", "A stack has a gap if r²SCAN gives it over 0.3 eV at its one k-point. The others are averaged in, and the mean is unsound if they are the majority.", "By our own rule, a cell is partly crystallised if its cations' strongest Bragg peak is over half a perfect crystal's. Glassy ones have 0.15 to 0.4 of it, and some lie between.", "The hybrid's gaps of these glasses can miss those of real films by about 2 eV either way. Silica's is 9.9 eV against a measured 8.9 (Afanas'ev and Stesmans, 2000)."], "this_stack": {"electron_barrier_ev": -0.835, "hole_barrier_ev": 2.873, "r2scan_gap_at_one_k_point_ev": 0.712}, "mean_of_all_stacks": {"electron_barrier_ev": -0.644, "hole_barrier_ev": 2.68, "percent_with_a_gap": 90.0}, "partly_crystallised": false, "strongest_bragg_peak_of_the_cations": 0.48, "mean_atom_of_the_channel_faces": {"bonds_to_insulator_anions": 2.188, "bonds_to_insulator_cations": 0.0, "bonds_along_the_face": 0.0, "share_with_under_four_bonds": 0.0}, "largest_force_left_ev_angstrom": 0.091, "quench_ps": 14.1, "structure_from_learned_potential": {"lattice_angstrom": [[10.9, 0.0, 0.0], [0.0, 10.9, 0.0], [0.0, 0.0, 31.097]], "sites_fractional": [["Ga", 0.986, 0.9601, 0.4527], ["Ga", 0.2553, 0.2531, 0.4333], ["Ga", 0.0085, 0.4761, 0.4376], ["Ga", 0.2557, 0.7818, 0.4427], ["Ga", 0.4834, 0.9711, 0.4403], ["Ga", 0.7802, 0.268, 0.4372], ["Ga", 0.4678, 0.4909, 0.4436], ["Ga", 0.7611, 0.7597, 0.4402], ["P", 0.1275, 0.3692, 0.389], ["P", 0.3813, 0.1195, 0.3955], ["P", 0.1212, 0.8848, 0.3964], ["P", 0.3643, 0.6283, 0.3979], ["P", 0.6222, 0.3802, 0.4006], ["P", 0.8825, 0.1159, 0.3996], ["P", 0.6268, 0.8711, 0.3946], ["P", 0.8834, 0.6222, 0.3978], ["Ga", 0.996, 0.2418, 0.3509], ["Ga", 0.2487, 0.0032, 0.3516], ["Ga", 0.0019, 0.751, 0.3527], ["Ga", 0.2509, 0.5035, 0.3503], ["Ga", 0.5034, 0.2508, 0.3528], ["Ga", 0.7501, 0.0015, 0.3529], ["Ga", 0.499, 0.7465, 0.3527], ["Ga", 0.751, 0.5035, 0.3535], ["P", 0.125, 0.125, 0.3067], ["P", 0.375, 0.375, 0.3067], ["P", 0.125, 0.625, 0.3067], ["P", 0.375, 0.875, 0.3067], ["P", 0.625, 0.125, 0.3067], ["P", 0.875, 0.375, 0.3067], ["P", 0.625, 0.625, 0.3067], ["P", 0.875, 0.875, 0.3067], ["Ga", 0.0, 0.0, 0.2629], ["Ga", 0.25, 0.25, 0.2629], ["Ga", 0.0, 0.5, 0.2629], ["Ga", 0.25, 0.75, 0.2629], ["Ga", 0.5, 0.0, 0.2629], ["Ga", 0.75, 0.25, 0.2629], ["Ga", 0.5, 0.5, 0.2629], ["Ga", 0.75, 0.75, 0.2629], ["P", 0.125, 0.375, 0.2191], ["P", 0.375, 0.125, 0.2191], ["P", 0.125, 0.875, 0.2191], ["P", 0.375, 0.625, 0.2191], ["P", 0.625, 0.375, 0.2191], ["P", 0.875, 0.125, 0.2191], ["P", 0.625, 0.875, 0.2191], ["P", 0.875, 0.625, 0.2191], ["Ga", 0.0, 0.25, 0.1753], ["Ga", 0.25, 0.0, 0.1753], ["Ga", 0.0, 0.75, 0.1753], ["Ga", 0.25, 0.5, 0.1753], ["Ga", 0.5, 0.25, 0.1753], ["Ga", 0.75, 0.0, 0.1753], ["Ga", 0.5, 0.75, 0.1753], ["Ga", 0.75, 0.5, 0.1753], ["P", 0.125, 0.125, 0.1314], ["P", 0.375, 0.375, 0.1314], ["P", 0.125, 0.625, 0.1314], ["P", 0.375, 0.875, 0.1314], ["P", 0.625, 0.125, 0.1314], ["P", 0.875, 0.375, 0.1314], ["P", 0.625, 0.625, 0.1314], ["P", 0.875, 0.875, 0.1314], ["Ga", 0.9974, 0.0031, 0.0865], ["Ga", 0.2478, 0.2533, 0.0873], ["Ga", 0.0081, 0.4984, 0.0854], ["Ga", 0.254, 0.7443, 0.0837], ["Ga", 0.4978, 0.0009, 0.089], ["Ga", 0.7562, 0.2458, 0.0858], ["Ga", 0.5031, 0.4975, 0.0851], ["Ga", 0.7507, 0.7491, 0.0893], ["P", 0.1327, 0.3724, 0.0383], ["P", 0.3813, 0.1336, 0.0453], ["P", 0.1349, 0.8887, 0.0414], ["P", 0.3812, 0.6135, 0.0371], ["P", 0.6399, 0.378, 0.0408], ["P", 0.8637, 0.1108, 0.0411], ["P", 0.6138, 0.8647, 0.0499], ["P", 0.8826, 0.6334, 0.0445], ["Ga", 1.0, 0.232, 0.0013], ["Ga", 0.2446, 0.0402, 0.998], ["Ga", 0.9782, 0.7891, 0.0039], ["Ga", 0.3002, 0.4518, 0.9903], ["Ga", 0.5188, 0.2434, 0.0004], ["Ga", 0.7093, 0.9754, 0.9962], ["Ga", 0.5137, 0.7528, 0.9931], ["Ga", 0.7534, 0.5233, 0.9987], ["O", 0.0782, 0.6984, 0.7919], ["Zr", 0.917, 0.2019, 0.6311], ["Sn", 0.0656, 0.6627, 0.5214], ["O", 0.3863, 0.8585, 0.4652], ["Sn", 0.2748, 0.4524, 0.5177], ["Sn", 0.6218, 0.5536, 0.7799], ["O", 0.8838, 0.696, 0.711], ["O", 0.4562, 0.8355, 0.6125], ["O", 0.3134, 0.8689, 0.6951], ["Sn", 0.6652, 0.5994, 0.9125], ["Zr", 0.9069, 0.8786, 0.9113], ["O", 0.7244, 0.1682, 0.6497], ["O", 0.8935, 0.3096, 0.9657], ["O", 0.6938, 0.5082, 0.5581], ["O", 0.9868, 0.4847, 0.7944], ["O", 0.8831, 0.2972, 0.5753], ["O", 0.1976, 0.0162, 0.856], ["O", 0.6624, 0.6614, 0.4747], ["O", 0.801, 0.7772, 0.7947], ["Zr", 0.6822, 0.8597, 0.8418], ["Sn", 0.8481, 0.6377, 0.5874], ["O", 0.0677, 0.9546, 0.7736], ["Zr", 0.3705, 0.0649, 0.6997], ["Sn", 0.3025, 0.7627, 0.6411], ["O", 0.626, 0.6281, 0.9756], ["O", 0.6205, 0.2912, 0.5586], ["O", 0.7427, 0.229, 0.494], ["O", 0.5227, 0.4304, 0.8309], ["O", 0.5717, 0.0366, 0.483], ["O", 0.5054, 0.886, 0.872], ["Zr", 0.38, 0.4965, 0.6936], ["O", 0.3546, 0.4016, 0.5767], ["O", 0.5623, 0.7005, 0.8175], ["O", 0.5006, 0.6057, 0.5886], ["Sn", 0.3756, 0.368, 0.7991], ["O", 0.247, 0.5921, 0.6474], ["Zr", 0.495, 0.0066, 0.9245], ["O", 0.8046, 0.9908, 0.7293], ["O", 0.9813, 0.5546, 0.624], ["O", 0.0077, 0.0271, 0.9129], ["Sn", 0.947, 0.9623, 0.5653], ["O", 0.1486, 0.3411, 0.5489], ["O", 0.4497, 0.5473, 0.5021], ["O", 0.9994, 0.1613, 0.6921], ["Sn", 0.418, 0.7833, 0.7414], ["O", 0.2315, 0.1513, 0.7234], ["O", 0.6548, 0.4172, 0.9088], ["Sn", 0.3652, 0.9897, 0.5875], ["O", 0.1405, 0.7878, 0.4867], ["O", 0.1932, 0.5814, 0.5585], ["O", 0.9963, 0.8111, 0.8574], ["O", 0.8271, 0.5389, 0.9441], ["O", 0.3652, 0.8027, 0.9634], ["O", 0.9665, 0.777, 0.5652], ["O", 0.5494, 0.0428, 0.584], ["Zr", 0.8499, 0.3534, 0.7955], ["Zr", 0.4969, 0.341, 0.894], ["O", 0.2322, 0.5281, 0.938], ["O", 0.7452, 0.6094, 0.6416], ["Sn", 0.7002, 0.0035, 0.6235], ["O", 0.8684, 0.853, 0.4702], ["O", 0.8444, 0.3131, 0.8563], ["O", 0.4185, 0.3462, 0.9627], ["Sn", 0.1464, 0.5459, 0.7656], ["O", 0.0686, 0.316, 0.6385], ["Sn", 0.5936, 0.7175, 0.6325], ["O", 0.4363, 0.198, 0.7954], ["O", 0.7115, 0.2479, 0.7593], ["O", 0.8532, 0.8804, 0.9765], ["Sn", 0.5309, 0.4182, 0.5921], ["O", 0.9137, 0.5576, 0.5329], ["O", 0.0071, 0.5324, 0.8799], ["O", 0.5231, 0.1665, 0.8936], ["O", 0.4846, 0.9594, 0.7435], ["Sn", 0.9603, 0.0718, 0.7462], ["O", 0.1256, 0.5286, 0.4784], ["Sn", 0.4154, 0.7314, 0.8539], ["O", 0.8853, 0.3864, 0.4651], ["Sn", 0.2262, 0.7154, 0.9387], ["Sn", 0.7623, 0.8144, 0.7305], ["O", 0.5952, 0.8803, 0.9579], ["Sn", 0.6321, 0.1222, 0.5312], ["Zr", 0.147, 0.8688, 0.8213], ["O", 0.0801, 0.3011, 0.899], ["O", 0.6027, 0.7132, 0.738], ["Zr", 0.8076, 0.3789, 0.529], ["O", 0.2555, 0.3922, 0.7477], ["O", 0.7802, 0.7135, 0.8804], ["O", 0.5958, 0.1073, 0.975], ["O", 0.3141, 0.0425, 0.941], ["O", 0.0567, 0.468, 0.7114], ["O", 0.4825, 0.6174, 0.8991], ["O", 0.8315, 0.3546, 0.6677], ["Sn", 0.5887, 0.6471, 0.5309], ["O", 0.0488, 0.1086, 0.5851], ["O", 0.1434, 0.1977, 0.4706], ["Zr", 0.155, 0.1214, 0.9057], ["O", 0.7712, 0.0291, 0.5599], ["O", 0.4576, 0.6694, 0.6746], ["O", 0.3513, 0.0887, 0.6395], ["O", 0.4951, 0.451, 0.7463], ["O", 0.3041, 0.6269, 0.7368], ["O", 0.5407, 0.4139, 0.6569], ["Zr", 0.9193, 0.6495, 0.8269], ["Zr", 0.8892, 0.5301, 0.6846], ["O", 0.3296, 0.8054, 0.8], ["O", 0.2228, 0.8713, 0.5984], ["O", 0.758, 0.9549, 0.8895], ["O", 0.0206, 0.0194, 0.5086], ["O", 0.2427, 0.7414, 0.8761], ["O", 0.9745, 0.2293, 0.7759], ["O", 0.277, 0.3713, 0.6633], ["O", 0.3504, 0.3691, 0.465], ["O", 0.6712, 0.8615, 0.665], ["O", 0.5281, 0.1761, 0.7076], ["O", 0.0536, 0.7593, 0.9499], ["O", 0.8872, 0.9945, 0.6279], ["Sn", 0.8994, 0.3907, 0.91], ["O", 0.7458, 0.4722, 0.7329], ["Zr", 0.6673, 0.3106, 0.6967], ["Zr", 0.1693, 0.4493, 0.6109], ["Sn", 0.1436, 0.1585, 0.5318], ["O", 0.6728, 0.0042, 0.8066], ["O", 0.2495, 0.5094, 0.8213], ["O", 0.1301, 0.1484, 0.9751], ["Zr", 0.5772, 0.1145, 0.7702], ["Sn", 0.1745, 0.4485, 0.8783], ["O", 0.7674, 0.5286, 0.8177], ["Sn", 0.138, 0.2934, 0.701], ["O", 0.3107, 0.09, 0.5393], ["O", 0.6949, 0.7541, 0.5737], ["O", 0.3152, 0.3289, 0.869]]}, "structure_after_r2scan": {"lattice_angstrom": [[10.9, 0.0, 0.0], [0.0, 10.9, 0.0], [0.0, 0.0, 31.097]], "sites_fractional": [["Ga", 0.0279, 0.9203, 0.462], ["Ga", 0.2482, 0.2539, 0.4339], ["Ga", 0.9998, 0.4766, 0.4347], ["Ga", 0.2633, 0.7764, 0.4403], ["Ga", 0.4853, 0.968, 0.4419], ["Ga", 0.7789, 0.2661, 0.4353], ["Ga", 0.4591, 0.4894, 0.4431], ["Ga", 0.769, 0.7469, 0.441], ["P", 0.1247, 0.3687, 0.3884], ["P", 0.3801, 0.1186, 0.398], ["P", 0.1256, 0.8809, 0.3952], ["P", 0.3651, 0.6262, 0.3961], ["P", 0.6173, 0.3796, 0.4011], ["P", 0.8852, 0.1145, 0.3998], ["P", 0.6364, 0.874, 0.3978], ["P", 0.8799, 0.6183, 0.3947], ["Ga", 0.992, 0.2395, 0.3507], ["Ga", 0.2513, 0.0057, 0.3511], ["Ga", 0.0007, 0.7503, 0.3514], ["Ga", 0.2493, 0.5016, 0.3494], ["Ga", 0.5012, 0.249, 0.3529], ["Ga", 0.7538, 0.0058, 0.353], ["Ga", 0.5043, 0.7499, 0.3534], ["Ga", 0.7456, 0.499, 0.352], ["P", 0.125, 0.125, 0.3067], ["P", 0.375, 0.375, 0.3067], ["P", 0.125, 0.625, 0.3067], ["P", 0.375, 0.875, 0.3067], ["P", 0.625, 0.125, 0.3067], ["P", 0.875, 0.375, 0.3067], ["P", 0.625, 0.625, 0.3067], ["P", 0.875, 0.875, 0.3067], ["Ga", 0.0, 0.0, 0.2629], ["Ga", 0.25, 0.25, 0.2629], ["Ga", 0.0, 0.5, 0.2629], ["Ga", 0.25, 0.75, 0.2629], ["Ga", 0.5, 0.0, 0.2629], ["Ga", 0.75, 0.25, 0.2629], ["Ga", 0.5, 0.5, 0.2629], ["Ga", 0.75, 0.75, 0.2629], ["P", 0.125, 0.375, 0.2191], ["P", 0.375, 0.125, 0.2191], ["P", 0.125, 0.875, 0.2191], ["P", 0.375, 0.625, 0.2191], ["P", 0.625, 0.375, 0.2191], ["P", 0.875, 0.125, 0.2191], ["P", 0.625, 0.875, 0.2191], ["P", 0.875, 0.625, 0.2191], ["Ga", 0.0, 0.25, 0.1753], ["Ga", 0.25, 0.0, 0.1753], ["Ga", 0.0, 0.75, 0.1753], ["Ga", 0.25, 0.5, 0.1753], ["Ga", 0.5, 0.25, 0.1753], ["Ga", 0.75, 0.0, 0.1753], ["Ga", 0.5, 0.75, 0.1753], ["Ga", 0.75, 0.5, 0.1753], ["P", 0.125, 0.125, 0.1314], ["P", 0.375, 0.375, 0.1314], ["P", 0.125, 0.625, 0.1314], ["P", 0.375, 0.875, 0.1314], ["P", 0.625, 0.125, 0.1314], ["P", 0.875, 0.375, 0.1314], ["P", 0.625, 0.625, 0.1314], ["P", 0.875, 0.875, 0.1314], ["Ga", 0.9962, 0.0033, 0.0868], ["Ga", 0.2468, 0.2542, 0.0875], ["Ga", 0.007, 0.4993, 0.0854], ["Ga", 0.2529, 0.7445, 0.084], ["Ga", 0.4979, 0.0007, 0.0891], ["Ga", 0.7549, 0.2463, 0.0859], ["Ga", 0.5024, 0.498, 0.0848], ["Ga", 0.7504, 0.7492, 0.0889], ["P", 0.1307, 0.3727, 0.0377], ["P", 0.3796, 0.1336, 0.0454], ["P", 0.1331, 0.8882, 0.0413], ["P", 0.3794, 0.6155, 0.0357], ["P", 0.6383, 0.3784, 0.0398], ["P", 0.8607, 0.1095, 0.0406], ["P", 0.6126, 0.8647, 0.0486], ["P", 0.8818, 0.634, 0.043], ["Ga", 0.9979, 0.231, 0.0019], ["Ga", 0.2418, 0.0399, 0.999], ["Ga", 0.9756, 0.7915, 0.0028], ["Ga", 0.2962, 0.4528, 0.9904], ["Ga", 0.5145, 0.2432, 0.0001], ["Ga", 0.7067, 0.9769, 0.9949], ["Ga", 0.5135, 0.7543, 0.9916], ["Ga", 0.7506, 0.5247, 0.9978], ["O", 0.0678, 0.7007, 0.7912], ["Zr", 0.8931, 0.2266, 0.6292], ["Sn", 0.0328, 0.6842, 0.5138], ["O", 0.3983, 0.8412, 0.4645], ["Sn", 0.254, 0.4751, 0.5147], ["Sn", 0.6123, 0.5561, 0.7795], ["O", 0.8526, 0.7114, 0.7112], ["O", 0.4331, 0.8523, 0.6087], ["O", 0.2893, 0.8806, 0.6935], ["Sn", 0.6595, 0.5978, 0.911], ["Zr", 0.9016, 0.8826, 0.9096], ["O", 0.7041, 0.1867, 0.6502], ["O", 0.8922, 0.3032, 0.9644], ["O", 0.6711, 0.5247, 0.5565], ["O", 0.9807, 0.4833, 0.7942], ["O", 0.8545, 0.3174, 0.5733], ["O", 0.1957, 0.0098, 0.8585], ["O", 0.6636, 0.6588, 0.4757], ["O", 0.8028, 0.7757, 0.7971], ["Zr", 0.6768, 0.8586, 0.8398], ["Sn", 0.8278, 0.6521, 0.5851], ["O", 0.0828, 0.9596, 0.773], ["Zr", 0.3409, 0.0772, 0.7007], ["Sn", 0.2804, 0.7826, 0.6378], ["O", 0.6245, 0.6288, 0.974], ["O", 0.5953, 0.3109, 0.5525], ["O", 0.7291, 0.2343, 0.4924], ["O", 0.5159, 0.4384, 0.8255], ["O", 0.5411, 0.028, 0.4922], ["O", 0.5025, 0.8897, 0.8697], ["Zr", 0.3654, 0.5107, 0.6898], ["O", 0.3338, 0.427, 0.5738], ["O", 0.5646, 0.6965, 0.8202], ["O", 0.4811, 0.6268, 0.5868], ["Sn", 0.3671, 0.376, 0.796], ["O", 0.2319, 0.6105, 0.6436], ["Zr", 0.4878, 0.0055, 0.9247], ["O", 0.8355, 0.9923, 0.7249], ["O", 0.9619, 0.5746, 0.623], ["O", 0.9978, 0.0328, 0.9122], ["Sn", 0.9344, 0.9769, 0.5687], ["O", 0.129, 0.3605, 0.5454], ["O", 0.4338, 0.5613, 0.5002], ["O", 0.9738, 0.1935, 0.6902], ["Sn", 0.4038, 0.7914, 0.7376], ["O", 0.1863, 0.1566, 0.7214], ["O", 0.6443, 0.4172, 0.9048], ["Sn", 0.3498, 0.0115, 0.5871], ["O", 0.1483, 0.8043, 0.4871], ["O", 0.1619, 0.6027, 0.554], ["O", 0.9951, 0.8092, 0.8581], ["O", 0.8207, 0.5329, 0.9419], ["O", 0.3691, 0.806, 0.9593], ["O", 0.9467, 0.7918, 0.5659], ["O", 0.5329, 0.0688, 0.5861], ["Zr", 0.844, 0.3503, 0.7959], ["Zr", 0.4868, 0.3388, 0.8947], ["O", 0.2292, 0.5304, 0.9369], ["O", 0.7262, 0.6296, 0.6393], ["Sn", 0.6834, 0.0225, 0.6235], ["O", 0.9078, 0.7973, 0.4742], ["O", 0.843, 0.3125, 0.8565], ["O", 0.4142, 0.3465, 0.9612], ["Sn", 0.1354, 0.551, 0.7641], ["O", 0.0458, 0.3411, 0.6346], ["Sn", 0.5756, 0.7384, 0.6301], ["O", 0.4213, 0.2027, 0.7926], ["O", 0.6932, 0.2551, 0.7583], ["O", 0.85, 0.8801, 0.9742], ["Sn", 0.5112, 0.4388, 0.5879], ["O", 0.892, 0.5696, 0.5315], ["O", 0.0047, 0.532, 0.8797], ["O", 0.5147, 0.1651, 0.8919], ["O", 0.4531, 0.9724, 0.7407], ["Sn", 0.9879, 0.0799, 0.741], ["O", 0.1096, 0.549, 0.4743], ["Sn", 0.4133, 0.7324, 0.8534], ["O", 0.8766, 0.3903, 0.4641], ["Sn", 0.2252, 0.7182, 0.9386], ["Sn", 0.7488, 0.8389, 0.7382], ["O", 0.5966, 0.8816, 0.955], ["Sn", 0.6177, 0.1359, 0.531], ["Zr", 0.1458, 0.8673, 0.822], ["O", 0.0834, 0.3037, 0.8984], ["O", 0.5875, 0.7293, 0.7399], ["Zr", 0.7837, 0.3947, 0.525], ["O", 0.2418, 0.3977, 0.7448], ["O", 0.7712, 0.7174, 0.8802], ["O", 0.5887, 0.107, 0.9737], ["O", 0.3095, 0.0434, 0.9414], ["O", 0.0378, 0.4857, 0.71], ["O", 0.4768, 0.6175, 0.8985], ["O", 0.8055, 0.3782, 0.6648], ["Sn", 0.5679, 0.6677, 0.528], ["O", 0.0261, 0.1334, 0.584], ["O", 0.1307, 0.1966, 0.4693], ["Zr", 0.1495, 0.1205, 0.907], ["O", 0.7557, 0.0404, 0.56], ["O", 0.4415, 0.6895, 0.6736], ["O", 0.3294, 0.1033, 0.6408], ["O", 0.4818, 0.4591, 0.7416], ["O", 0.2882, 0.6354, 0.734], ["O", 0.521, 0.4279, 0.6531], ["Zr", 0.9149, 0.6465, 0.8279], ["Zr", 0.8674, 0.5519, 0.6835], ["O", 0.3277, 0.8025, 0.799], ["O", 0.1992, 0.9, 0.5987], ["O", 0.7614, 0.9636, 0.8808], ["O", 0.0112, 0.0179, 0.5113], ["O", 0.2404, 0.7375, 0.8753], ["O", 0.963, 0.2251, 0.777], ["O", 0.2566, 0.389, 0.6602], ["O", 0.3348, 0.378, 0.4656], ["O", 0.6453, 0.884, 0.6628], ["O", 0.5048, 0.1863, 0.7077], ["O", 0.0537, 0.7645, 0.9488], ["O", 0.8709, 0.0168, 0.629], ["Sn", 0.9026, 0.3878, 0.91], ["O", 0.7261, 0.4841, 0.7307], ["Zr", 0.6468, 0.3285, 0.6957], ["Zr", 0.144, 0.475, 0.6063], ["Sn", 0.1239, 0.1764, 0.5311], ["O", 0.656, 0.9644, 0.7863], ["O", 0.2415, 0.5134, 0.8189], ["O", 0.126, 0.1452, 0.9751], ["Zr", 0.5615, 0.1195, 0.7661], ["Sn", 0.1737, 0.4539, 0.8776], ["O", 0.762, 0.5278, 0.8162], ["Sn", 0.118, 0.315, 0.6961], ["O", 0.2921, 0.1134, 0.5405], ["O", 0.6758, 0.7717, 0.5711], ["O", 0.3136, 0.3364, 0.8652]]}, "definitions": "The barrier for holes is the channel's valence edge less the insulator's, and that for electrons is the insulator's conduction edge less the channel's. By our own rule, the glass's valence edge passes over one filled level for every 20 anions, which in oxides usually puts it 0.2 to 0.7 eV under the highest, and with nitrogen can put it further. Its conduction edge passes over up to as many empty levels that are spread over fewer than ten atoms.", "run_times": ["r²SCAN and HSE06 on the channel's crystal in our DFT code (8 atoms): 15 s on 16 vCPUs (AMD EPYC).", "melt, quench and vibrations of the glass with PET-MAD, 6 runs (105 atoms): 2,007 to 2,516 s each on 4 vCPUs (AMD EPYC).", "r²SCAN relaxation of the glass in our DFT code, 6 runs (105 atoms): 172 to 466 s each on 16 vCPUs (AMD EPYC, Intel Xeon).", "levels of the glass in our DFT code, once with HSE06 and twice with dielectric-dependent PBE0, 6 runs (105 atoms): 337 to 797 s each on 16 vCPUs (AMD EPYC, Intel Xeon).", "melt and quench of the insulator on the channel with PET-MAD, 10 runs (220 atoms): 513 to 1,322 s each on 16 vCPUs (AMD EPYC, Intel Xeon).", "r²SCAN relaxation of the stack in our DFT code, 10 runs (220 atoms): 139 to 476 s each on 16 vCPUs (Intel Xeon)."]}